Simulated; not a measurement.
{"formula": "Rb2Pa2NpSe6", "space_group": "C2/m", "property": "magnetic ground state among collinear orders", "method": {"name": "r²SCAN+rVV10", "program": "dft", "known_error": "On compounds of Ce, Yb and the actinides in our tests, it told rightly whether a magnet has a net moment or is an antiferromagnet in 29 of 41, and gave moments to 30 of 43 that have no magnetic order."}, "notes": ["The moments are spins alone, and a site's is that within a sphere whose radius is about 0.4 of its atom's shortest bond.", "The values with spin–orbit coupling rest on a further run, with no atom moved and the spins started along c. All the others leave it out. A small change in an actinide's spin doesn't show that the coupling matters little.", "Few compounds of Pa have been made, so a missing competing phase is likelier than usual.", "A partly filled 5f shell has several states in r²SCAN, and a calculation can end in one that is up to 0.1 eV per atom above the lowest, with another gap and another ranking of the magnetic orders.", "The moments on protactinium and neptunium are the spins alone, without the orbital moment, which opposes the spin and is usually as large or larger. The real moments on protactinium and neptunium, and their order, may be quite different, or they may vanish.", "The fillings of the 5f orbitals in these states weren't compared, so some of the difference between them may not be a coupling of the spins.", "r²SCAN puts the filled 5f levels of protactinium and neptunium too high and the empty ones too low, so the real gap may be much wider than r²SCAN's.", "The ground state's band edges weren't searched for again with spin–orbit coupling, so its gap with that may be too wide. The ground state's two gaps alone don't show whether spin–orbit coupling has inverted the bands.", "With spin–orbit coupling a gap in r²SCAN+rVV10 is usually too narrow, unless the bands are inverted, so it needn't be nearer the real one than the gap without."], "caution": "Some of these results are doubtful; see the notes after them.", "structure": {"cell": {"a": 7.38, "b": 12.67, "c": 8.395, "beta": 106.46}, "sites": [["Rb", "4g", 0, 0.1672, 0], ["Pa", "4h", 0, 0.3383, 0.5], ["Np", "2c", 0, 0, 0.5], ["Se", "4i", 0.2676, 0, 0.2978], ["Se", "8j", 0.2319, 0.1705, 0.6956]], "relaxed_in": "r²SCAN+rVV10", "starting_structure": "a calculated one from the Alexandria database"}, "values": {"magnetic_order": "antiferromagnetic", "kind_of_order_is_decided_in_this_method": false, "net_moment_μB_per_formula_unit": 0.0, "site_moments_μB": {"Pa": [1.21, -1.21], "Np": [3.69, -3.69]}, "with_spin_orbit": {"sizes_of_spin_moments_μB": {"Pa": 1.12, "Np": 3.61}}, "without_it_on_the_same_k_points": {"sizes_of_spin_moments_μB": {"Pa": 1.21, "Np": 3.69}}, "list_of_orders": [{"order": "the ground state's order (spins opposed in none of the Pa–Pa pairs at 4.14 Å, all of the Np–Pa pairs at 4.21 Å, all at 4.27 Å and all of the Pa–Pa pairs at 8.41 Å)", "energy_meV_per_magnetic_atom": -32}, {"order": "Np opposed to Pa (spins opposed in none of the Pa–Pa pairs at 4.14 Å, all of the Np–Pa pairs at 4.21 Å, all at 4.27 Å and none of the Pa–Pa pairs at 8.41 Å)", "energy_meV_per_magnetic_atom": -31}, {"order": "spins opposed in none of the Pa–Pa pairs at 4.14 Å, all of the Np–Pa pairs at 4.21 Å, none at 4.27 Å and all of the Pa–Pa pairs at 8.41 Å", "energy_meV_per_magnetic_atom": -26}, {"order": "spins opposed in all of the Pa–Pa pairs at 4.14 Å, half of the Np–Pa pairs at 4.21 Å, none at 4.27 Å and none of the Pa–Pa pairs at 8.41 Å", "energy_meV_per_magnetic_atom": -10.8}, {"order": "parallel spins", "energy_meV_per_magnetic_atom": 0}]}, "ground_state": {"method": "r²SCAN+rVV10", "program": "dft", "energy_above_hull_meV_per_atom": 42}, "notes_on_the_results": {"notes": ["By their coarse meshes of k-points, the list's energies can be several meV off.", "The magnetic order is undecided, since the lowest states are too close to rank with confidence. One of them has a net moment of 1.0 μB per formula unit, and the values are for another. Spins are parallel out to 4.10 Å, and opposed in all of the Np–Pa pairs at 4.22 Å and in all at 4.29 Å.", "This is the lowest state found from 12 collinear starts. The list's distances and energies, per Pa or Np atom, are from rougher runs with fewer k-points, on the structure relaxed from parallel spins. With the two compared states relaxed and with the full k-points, this state lies 33 meV per Pa or Np atom below parallel spins. The gap depends on the order: in r²SCAN+rVV10 and on the same k-points, another state, with a net moment of 1.0 μB per formula unit, has a gap that is 0.09 eV narrower. The list leaves out further states, from −25 up."]}}